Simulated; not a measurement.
{"formula": "Rb2CeS2Cl2", "space_group": "I4/mmm", "property": "relaxed structure and formation energy", "method": {"name": "r²SCAN+rVV10", "program": "dft", "known_error": "On compounds with a large volume per atom in our tests, it missed measured formation enthalpies by 0.06 eV per atom and volumes by 1.7% on average. Its competing phases and elements may have used any of our builds. Put on one zero, their energies agreed within 0.13 meV per atom in nine of ten, but about one magnetic run in fifty ended in another state."}, "notes": ["A learned potential took the relaxation's first steps, and DFT finished it. No distortion of lower symmetry was looked for, except any that an order of spins or orbitals brings, so the crystal may be unstable against one.", "The hull is built from a list of measured and predicted phases of these elements, in the same method. Most of those were relaxed by a learned potential and then loosely by DFT, which in a few left the potential's cell as it was.", "The formation energy is relative to bcc Rb, fcc Ce, orthorhombic S₈ and Cl₂ molecules.", "Our list of phases has no other structure of this formula, so none was compared."], "caution": "Some of these results are doubtful; see the notes after them.", "structure": {"cell": {"a": 5.284, "c": 16.506}, "sites": [["Rb", "4e", 0, 0, 0.3629], ["Ce", "2a", 0, 0, 0], ["S", "4c", 0, 0.5, 0], ["Cl", "4e", 0, 0, 0.1663]], "relaxed_in": "r²SCAN+rVV10", "before_relaxation": {"source": "a calculated one from the Alexandria database", "space_group": "I4/mmm", "cell": {"a": 5.342, "c": 16.781}, "sites": [["Rb", "4e", 0, 0, 0.3628], ["Ce", "2a", 0, 0, 0], ["S", "4c", 0, 0.5, 0], ["Cl", "4e", 0, 0, 0.1644]]}}, "values": {"formation_energy_eV_per_atom": -2.093, "energy_above_hull_meV_per_atom": 103, "cohesive_energy_eV_per_atom": 4.2, "band_gap_eV": 0.71, "gap_is_direct": true, "least_direct_gap_eV": 0.71, "density_g_per_cm3": 3.21, "volume_Å3_per_atom": 32.92, "magnetic_order": "none", "dimensions_of_bonding": 3, "is_polar": false, "nearest_neighbours_Å": {"Ce–S": 2.64, "Ce–Cl": 2.75, "Rb–Cl": 3.24}, "neighbours": {"Rb": "5 Cl (1 at 3.24 and 4 at 3.77 Å) and 4 S at 3.48 Å", "Ce": "4 S at 2.64 Å and 2 Cl at 2.75 Å [CeS₄Cl₂ octahedron]", "S": "2 Ce at 2.64 Å (180° apart) and 4 Rb at 3.48 Å", "Cl": "1 Ce at 2.75 Å and 5 Rb (1 at 3.24 and 4 at 3.77 Å)"}, "lowest_mixture_of_other_formulas": [{"formula": "RbCl", "space_group": "Pm-3m", "share_of_atoms": 0.496, "formation_energy_eV_per_atom": -2.282, "structure_is_from": "the Materials Project"}, {"formula": "Ce3S5", "space_group": "Pnma", "share_of_atoms": 0.241, "formation_energy_eV_per_atom": -2.321, "structure_is_by_analogy": true}, {"formula": "RbCe2S6", "space_group": "Immm", "share_of_atoms": 0.203, "formation_energy_eV_per_atom": -1.725, "structure_is_by_analogy": true}, {"formula": "Rb2CeCl5", "space_group": "Pnma", "share_of_atoms": 0.06, "formation_energy_eV_per_atom": -2.579, "structure_is_from": "the Materials Project"}], "energy_above_that_mixture_meV_per_atom": 103}, "notes_on_the_results": {"notes": ["Through its 4 S and 2 Cl, Ce shares corners with 4 Ce (Ce–S–Ce 180°). That count leaves out Rb.", "The RbCl in the mixture lies 5 meV per atom below its usual form, which is in space group Fm-3m (COD 9009736).", "No moments survive from a start with parallel spins.", "The band gap is direct, at the zone-boundary point k = (0.5, 0.5, 0). The valence bands are as high at the zone-boundary point k = (0.5, 0.5, 0.5), to within 0.01 eV. Here k is in the reciprocal axes of the conventional cell.", "At its size, the gap in r²SCAN+rVV10 is typically 20 to 40% too narrow, by our tests, and can be under half the real one."]}, "run_times": {"relaxation_and_ground_state": ["The learned potential PET-MAD, first guess at the structure, which DFT may not use (7 atoms): 21 s on 4 vCPUs (Intel Xeon).", "r²SCAN+rVV10 single point, 3 runs (7 atoms): from 7 s (147 k-points) to 10 s (36 k-points, spin-polarised) on 4 vCPUs (Intel Xeon), summing to 26 s.", "r²SCAN+rVV10 relaxation (7 atoms, 72 k-points, 5 steps): 12 s on 4 vCPUs (Intel Xeon).", "r²SCAN+rVV10 single point with band energies, 2 runs (7 atoms, 100 k-points): 7 s (bands at 8 k-points) and 10 s (bands at 61 k-points) on 4 vCPUs (Intel Xeon).", "Together these used 5.1 vCPU-minutes."]}}